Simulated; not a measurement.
{"material": "amorphous Co₈₂P₁₈", "nominal_atomic_percent": {"Co": 82.0, "P": 18.0}, "how_its_cells_were_made": "The learned potential PET-OMat-S 1.0 cooled 4 melts of about 100 atoms (starting temperature 1500 to 1600 K) at 17 to 18 K/ps, with its pressure corrected to DFT's, to 45% of their starting temperature, and then to 300 K in a few ps. VASP, in r²SCAN at one k-point, with collinear spin from a ferromagnetic start, then relaxed each glass's atoms and volume at 0 K. So fast a quench leaves more disorder than a real glass has, and the composition may really crystallise or unmix.", "cell": "Number 4 of 4. One cell's values scatter about the glass's.", "atoms_in_the_cell": {"Co": 82, "P": 18}, "structure": {"method": "A learned potential's quench, relaxed in r²SCAN by VASP.", "cubic_cell_side_angstrom": 10.291, "positions_angstrom": {"Co": [[2.84, 4.38, 7.82], [9.78, 6.66, 3.83], [0.09, 2.72, 9.61], [5.17, 2.03, 9.74], [1.73, 6.96, 0.42], [4.99, 7.39, 4.17], [9.55, 5.08, 7.86], [7.39, 0.83, 5.81], [6.1, 9.89, 3.9], [6.57, 6.06, 6.24], [10.16, 5.63, 1.54], [2.0, 8.53, 6.36], [7.27, 6.23, 3.72], [3.4, 0.28, 9.68], [9.1, 2.8, 6.61], [2.57, 9.4, 1.52], [1.42, 0.31, 3.54], [8.28, 8.83, 3.83], [3.41, 5.08, 10.22], [1.39, 3.62, 1.19], [4.93, 9.1, 1.9], [3.32, 7.27, 2.41], [0.78, 0.36, 6.4], [3.44, 4.95, 3.47], [4.11, 3.5, 1.49], [7.4, 5.69, 9.05], [2.6, 2.57, 9.55], [4.15, 6.36, 8.2], [1.15, 2.55, 7.49], [3.84, 0.43, 3.44], [2.39, 2.54, 3.05], [7.35, 9.79, 1.38], [8.4, 7.38, 7.71], [0.86, 7.94, 2.44], [1.34, 1.09, 1.0], [7.72, 5.69, 1.27], [0.45, 8.77, 4.6], [1.16, 4.88, 9.46], [0.23, 9.09, 0.31], [6.19, 4.02, 0.41], [5.38, 4.25, 8.38], [2.97, 0.63, 7.25], [0.11, 6.94, 6.32], [1.72, 6.97, 8.32], [9.71, 6.95, 9.69], [8.06, 1.23, 2.72], [4.2, 5.5, 5.88], [6.12, 7.91, 8.41], [1.03, 0.61, 8.97], [8.89, 7.81, 1.62], [8.86, 3.37, 1.37], [4.2, 9.43, 5.58], [0.71, 4.47, 6.12], [5.61, 1.39, 2.01], [0.64, 4.34, 3.68], [9.1, 9.25, 6.2], [9.25, 0.92, 0.36], [6.73, 3.76, 2.78], [8.02, 3.12, 9.17], [0.72, 2.34, 5.0], [6.65, 3.54, 5.42], [7.22, 0.74, 9.32], [4.01, 7.74, 0.03], [0.15, 8.77, 8.09], [6.64, 7.64, 0.45], [8.36, 8.95, 9.66], [1.88, 6.62, 4.43], [9.47, 0.62, 4.6], [8.79, 5.03, 5.45], [0.04, 2.07, 2.65], [6.67, 8.66, 5.93], [5.42, 0.11, 7.63], [9.83, 9.93, 2.33], [6.53, 2.23, 7.55], [4.63, 2.94, 3.82], [4.87, 1.55, 5.8], [2.77, 3.59, 5.37], [3.74, 8.75, 8.05], [8.75, 2.9, 4.25], [5.31, 5.89, 1.98], [5.51, 9.65, 9.97], [9.24, 0.9, 7.96]], "P": [[5.44, 6.0, 9.95], [2.06, 8.82, 9.48], [2.81, 8.71, 3.95], [4.15, 2.5, 7.74], [6.62, 7.93, 2.61], [8.35, 7.24, 5.44], [8.78, 4.78, 3.09], [6.44, 1.79, 4.08], [9.23, 4.79, 10.03], [7.54, 9.65, 7.68], [4.86, 7.56, 6.49], [7.22, 2.03, 0.76], [5.52, 5.04, 4.22], [1.87, 5.65, 2.22], [2.77, 1.38, 5.12], [2.22, 6.03, 6.49], [3.54, 1.33, 1.36], [7.47, 4.31, 7.29]]}}, "density": {"method": "The volume that VASP's r²SCAN gave after the learned potential's quench.", "known_error": "Against 31 measured amorphous metals it was 3% high on average, and its root-mean-square error in a change was 9%.", "g_per_cm3": 8.21}}